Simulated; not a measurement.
{"formula": "LiTa3O8", "space_group": "P2_1/c", "property": "quasiparticle band gap", "method": {"name": "G₀W₀ from r²SCAN, without phonons or spin–orbit coupling, but for the values that name the coupling", "program": "dft", "known_error": "In our tests on 47 oxides of early transition metals, G₀W₀ from r²SCAN was nearly always too wide: by 0.3 eV on average against ten band gaps, and by 1.2 against 37 edges of absorption. With Ti, V or Cr that is probably partly because our basis is incomplete."}, "notes": ["For the gap with spin–orbit coupling, each band edge is moved as the coupling moves it in r²SCAN.", "Excitons absorb light below this gap: by some tens of meV in a covalent semiconductor, by up to several tenths of an eV in an oxide, and by 1 to 4 eV where molecular ions or separate groups, such as NO₂⁻ or VO₄³⁻, hold them.", "The DFT code gives the quasiparticle levels, and our own scripts extrapolate them in plane waves and k-points and interpolate them onto a denser mesh of k-points.", "Coordinates of k are in the reciprocal axes of the conventional cell."], "caution": "Some of these results are doubtful; see the notes after them.", "values": {"band_gap_eV": 5.65, "gap_type": "indirect, but nearly direct", "valence_top_at": "Γ", "conduction_bottom_at": "near k = (0, 0.29, 0)", "least_direct_gap_eV": 5.71, "least_direct_gap_at": "Γ", "numerical_error_eV": 0.08, "quasiparticle_weight_at_valence_top": 0.76, "quasiparticle_weight_at_conduction_bottom": 0.81, "gap_between_the_same_states_in_r²SCAN_eV": 4.18, "gap_between_the_same_states_with_bare_exchange_eV": 14.4, "band_gap_with_spin_orbit_eV": 5.61, "least_direct_gap_with_spin_orbit_eV": 5.67}, "structure": {"cell": {"a": 7.463, "b": 5.045, "c": 15.269, "beta": 107.26}, "sites": [["Li", "4e", 0.237, 0.2438, 0.0786], ["Ta", "4e", 0.0105, 0.7405, 0.1627], ["Ta", "4e", 0.2517, 0.7431, 0.4225], ["Ta", "4e", 0.498, 0.7387, 0.1666], ["O", "4e", 0.0005, 0.0634, 0.0983], ["O", "4e", 0.0854, 0.5882, 0.7844], ["O", "4e", 0.1477, 0.0652, 0.4513], ["O", "4e", 0.2345, 0.6003, 0.1545], ["O", "4e", 0.2769, 0.085, 0.8455], ["O", "4e", 0.3544, 0.6059, 0.5392], ["O", "4e", 0.4182, 0.0669, 0.2182], ["O", "4e", 0.4605, 0.5785, 0.8985]], "relaxed_in": "r²SCAN", "starting_structure": "a calculated one from the Materials Cloud three-dimensional crystals database, as copied in the data set Massive Atomic Diversity"}, "ground_state": {"method": "r²SCAN", "program": "dft", "energy_above_hull_meV_per_atom": 0, "band_gap_eV": 4.17, "band_gap_with_spin_orbit_eV": 4.13, "magnetic_order": "none"}, "notes_on_the_results": {"notes": ["In r²SCAN the valence-band top is at the zone-boundary point k = (0.5, 0, 0), where G₀W₀'s band is too near its own top to tell which is higher.", "On 12 k-points, with the screening and the empty bands cut off at 100 eV, G₀W₀'s gap is an unconverged 5.32 eV. Extrapolating the mesh, from 6 and 12 points, changes that by +0.02 eV. Extrapolating the basis, by runs with harder PAW files and cutoffs of up to 260 eV on a coarser mesh, and by a remainder that is fitted to higher cutoffs in small cells, changes it by +0.31 eV. An edge lies between the mesh's points, where the correction is interpolated. The numerical error is about ±0.08 eV, mostly from the basis."]}, "run_times": {"this_property": ["G₀W₀@r²SCAN quasiparticle energies with their ground state, 3 runs (48 atoms): from 45 s (6 k-points, 1,427 bands, 100 eV screening cutoff) to 3.2 min (2 k-points, 2,906 bands, 165 eV screening cutoff) on 16 vCPUs, summing to 5.0 min.", "G₀W₀@r²SCAN quasiparticle energies with their ground state, 2 runs (48 atoms): 99 s (12 k-points, 1,427 bands, 100 eV screening cutoff) and 5.6 min (2 k-points, 5,490 bands, 260 eV screening cutoff) on 60 vCPUs (Intel Xeon).", "G₀W₀@r²SCAN quasiparticle energies with their ground state (48 atoms, 2 k-points, 1,427 bands, 100 eV screening cutoff): 85 s on 4 vCPUs (Intel Xeon).", "r²SCAN single point with band energies (48 atoms, 18 k-points, bands at 6 k-points): 7 s on 16 vCPUs (AMD EPYC).", "r²SCAN+SOC single point with band energies (48 atoms, 18 k-points, with a search for the band edges over many further k-points): 57 s on 16 vCPUs (Intel Xeon).", "Together these used 9.0 vCPU-hours."]}}